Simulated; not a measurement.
{"formula": "HfZr2In", "space_group": "P4/mmm", "property": "plasma frequency and Fermi velocity", "method": {"name": "r²SCAN", "program": "The DFT code and BoltzTraP2 26.3.1", "known_error": "In our tests on 28 metals, its plasma frequencies missed the measured ones by 13% in the median and were mostly too high, most of all in the magnets Fe and FeSn, at 1.7 and 2.6 times the measured."}, "notes": ["BoltzTraP2 interpolated the bands from 224 irreducible k-points. The sums over the Fermi surface are at 300 K, without spin–orbit coupling. The plasma frequency is Drude's, unscreened. All electrons are taken to have one mean free path λ, which isn't calculated. Correlations that make electrons heavier are left out."], "values": {"plasma_frequency_eV": 3.77, "rms_fermi_velocity_1e5_m_per_s": 4.07, "resistivity_times_mean_free_path_1e-16_ohm_m2": 14.5, "lowest_plasma_frequency_eV": 3.7, "highest_plasma_frequency_eV": 3.81, "resistivity_times_mean_free_path_along_best_axis_1e-16_ohm_m2": 14.4, "resistivity_times_mean_free_path_along_worst_axis_1e-16_ohm_m2": 14.6}, "structure": {"cell": {"a": 4.455, "c": 4.436}, "sites": [["Hf", "1a", 0, 0, 0], ["Zr", "2e", 0, 0.5, 0.5], ["In", "1c", 0.5, 0.5, 0]], "relaxed_in": "r²SCAN", "starting_structure": "a calculated one from the Open Quantum Materials Database"}, "ground_state": {"method": "r²SCAN", "program": "dft", "energy_above_hull_meV_per_atom": 6, "magnetic_order": "none"}, "notes_on_the_results": {"notes": ["The plasma frequency is 3.81 eV in the ab plane and 3.70 along c, with a root mean square of 3.77. On their own k-mesh, these sums have 0.72 states per eV and atom at the Fermi level.", "The resistivity times λ is 14.4 × 10⁻¹⁶ Ω m² in the ab plane and 14.6 along c, with a harmonic mean of 14.5."]}, "run_times": {"this_property": ["r²SCAN single point with band energies, 3 runs (4 atoms, 490 k-points): from 8 s (bands at 100 k-points) to 13 s (bands at 320 k-points) on 4 vCPUs (AMD EPYC), summing to 30 s.", "BoltzTraP2, band interpolation and Boltzmann transport, 2 runs (4 atoms, 5 bands): 5 s (100 irreducible k-points) and 5 s (224 irreducible k-points) on 4 vCPUs (AMD EPYC).", "Together these used 2.7 vCPU-minutes."]}}